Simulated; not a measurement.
{"formula": "K3MgCd2Cl9", "space_group": "P-3m1", "property": "Bader charges", "method": {"name": "r²SCAN+rVV10, with Bader's analysis of the density", "program": "our DFT code", "known_error": "In our tests on over 100 crystals, our DFT code's and VASP's mean charges of an element differed by 0.01 e in the median, and by about 0.3 e at most, in perchlorates, where our DFT code's match a calculation with all the electrons."}, "notes": ["Sites are numbered by element in the order of the structure's list, and are given only where an element's atoms differ by 0.05 e or more.", "A Bader charge is not an oxidation state: in a salt it's usually smaller, and in an alloy it also counts how the atoms share the space.", "Our own script averages the atoms' charges, and gives any maximum of the density on a bond between two like atoms of a non-metal or metalloid to those atoms.", "The remaining notes are on the crystal's structure and ground state.", "The gap of a halide in r²SCAN+rVV10 is typically 25 to 35% too narrow, by our tests."], "values": {"mean_charges_e": {"K": 0.9, "Mg": 1.74, "Cd": 1.25, "Cl": -0.77}, "charges_of_unlike_sites_e": {"Cl1": -0.72, "Cl2": -0.8}, "mean_basin_volumes_Å3": {"K": 23.7, "Mg": 5.4, "Cd": 14.9, "Cl": 32.0}}, "structure": {"cell": {"a": 7.189, "c": 8.81}, "sites": [["K", "1a", 0, 0, 0], ["K", "2d", "1/3", "2/3", 0.3309], ["Mg", "1b", 0, 0, 0.5], ["Cd", "2d", "1/3", "2/3", 0.8263], ["Cl", "3e", 0.5, 0, 0], ["Cl", "6i", 0.1624, 0.8376, 0.6612]], "relaxed_in": "r²SCAN+rVV10", "starting_structure": "a calculated one from the Alexandria database"}, "ground_state": {"method": "r²SCAN+rVV10", "program": "our DFT code", "energy_above_hull_meV_per_atom": 54, "magnetic_order": "none"}, "run_times": {"this_property": ["Our DFT code, r²SCAN+rVV10 single point with Bader charges (15 atoms, 135 k-points): 37 s on 4 vCPUs (Intel Xeon)."]}}